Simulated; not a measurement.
{"formula": "Lu3Ga5O12", "space_group": "Ia-3d", "property": "point defect", "of": {"defect": "F on O's site"}, "method": {"name": "HSE06 supercell at one k-point, with the atoms held where r²SCAN left them after a search in PBEsol, and corrected for its size", "program": "VASP 6.6.1, with our DFT code for the band gap and the permittivities, and pydefect 0.10.1 for the correction"}, "notes": ["Charges from +1 to −1 were calculated, in a supercell of 80 atoms whose images lie 10.5 Å apart. There, at one mean-value k-point, away from Γ, VASP relaxed eleven defect structures with PBEsol, and then, with r²SCAN, the best at each charge that the defect held. A relaxation stops, often at its first step in the second functional, once it is predicted to gain under 4 meV more in the first or 8 meV in the second, and that gain is counted. One that runs out of steps may have up to 50 meV left. The size correction (after Kumagai and Oba) uses a static permittivity of 13.2.", "Only the nearest neighbours are listed, so longer bonds may be left out.", "The remaining notes are on the crystal's structure and ground state.", "The gap in r²SCAN is typically 20 to 30% too narrow, by our tests."], "caution": "Some of these results are doubtful; see the notes after them.", "values": {"host_band_gap_eV": 5.2, "stable_charges": [1, 0], "further_charges_may_be_stable": true, "transition_levels": [{"charges": "+1/0", "above_valence_band_eV": 5.18, "below_conduction_band_eV": 0.03, "kind": "shallow donor"}]}, "structure": {"cell": {"a": 12.172}, "sites": [["Lu", "24c", 0.125, 0, 0.25], ["Ga", "16a", 0, 0, 0], ["Ga", "24d", 0.375, 0, 0.25], ["O", "96h", 0.0266, 0.0569, 0.6505]], "relaxed_in": "r²SCAN", "starting_structure": "a calculated one from the Materials Project"}, "ground_state": {"method": "r²SCAN", "program": "our DFT code", "energy_above_hull_meV_per_atom": 0, "magnetic_order": "none"}, "notes_on_the_results": {"notes": ["VASP then ran HSE06 on three of the defect's structures and on the perfect cell, with the atoms held. Those are the states that were stable in r²SCAN or might become so, and the hybrid hasn't tested any other charge. The valence-band top is the perfect cell's highest level, moved by r²SCAN's step from its k-point to the true top, and the gap of 5.2 eV is HSE06's by our DFT code.", "As the Fermi level rises through the gap, the defect's charge goes from +1 to 0. (+1/0) is shallow: no deeper state of its electron was found, and a hydrogen-like model with a calculated band mass of 0.32 free-electron masses binds it by roughly 0.025 eV. No negative state was found to be stable in the gap (but no starting structure put a second electron into the first one's distortion).", "Counting from the valence-band top, the study from r²SCAN's energies, in the same gap, has (+1/0) at 5.10 eV. That study's energy at a charge of 0 isn't plain r²SCAN's, whose self-interaction tends to spread a carrier. The trapped electron's energy is taken from its orbital, as calculated in the same structure without that carrier. Not all of that study's levels are settled.", "At a charge of +1, it has 2 Ga at 1.93 to 2.16 Å and 2 Lu at 2.44 to 2.62 Å, where O had 2 Ga at 1.84 to 1.99 Å and 2 Lu at 2.31 to 2.39 Å.", "At a charge of −1 the extra electrons spread widely from each of the search's usual starting structures that settled in PBEsol, whose conduction band lies too low. So four distorted starting structures were relaxed again at a k-point where that band lies 1.17 eV higher. The lowest structure that kept those electrons localised was relaxed in r²SCAN at the usual k-point, and kept them there too.", "A shallow level's depth isn't the hybrid's own, since the model takes its mass and permittivity from the study in r²SCAN. HSE06 often makes so wide a gap too narrow, by a few tenths of an eV or, in the widest, by over 2 eV, so levels may lie further from one edge or both than is given, and one just inside the true gap may be missed."], "on_the_method": {"known_error": "Twenty donors' levels were 0.13 eV from measured ones on average, but the eight deeper than 0.1 eV were 0.3 off and the worst 1.2."}}, "run_times": {"this_property": ["Our DFT code, r²SCAN single point (80 atoms, 3×3×3 k-mesh): 17 s on 16 vCPUs (AMD EPYC).", "Our DFT code, HSE06 single point (80 atoms, 2×2×2 k-mesh): 3.9 min on 32 vCPUs (AMD EPYC).", "Our DFT code, r²SCAN single point with band energies (80 atoms, 3×3×3 k-mesh, bands at 4 k-points): 20 s on 16 vCPUs (AMD EPYC).", "Our DFT code, r²SCAN DFPT Γ-point phonons, permittivity and Born charges with their ground state (80 atoms, 3×3×3 k-mesh, further k-points of its own for the field's response): 8.7 min on 16 vCPUs (AMD EPYC).", "pydefect, finite-size charge corrections, 17 runs: 2 to 3 s each on 4 vCPUs, summing to 36 s.", "Its runs, timed or not, include those on the perfect crystal, and the semilocal search for the defect's structures."]}}